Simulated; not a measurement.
{"formula": "As2TeSe2", "space_group": "R3m", "property": "Raman spectrum", "method": {"name": "harmonic modes at Γ, from force constants by displacements in r²SCAN+rVV10, and Born charges and Raman tensors by perturbation theory in r²SCAN, with Placzek's formula for a powder's areas at 532 nm and 300 K, off resonance", "program": "The DFT code, with our own scripts for the modes, their symmetries and their areas", "known_error": "In our tests on 40 insulators, half of 110 measured Raman lines were met within 1.4%, and nine in ten within 7%; the line of largest area was the one that is measured strongest in 8 of 10 crystals (whose spectra we took from memory), and no efficiency was set against a measured one."}, "notes": ["Strongest means of largest area. Widths aren't calculated, and a narrow line may stand taller.", "Only a few kinds of bond are examined in naming a mode's motion, so it may also stretch others.", "Polar modes are given at their transverse frequencies, with only the Raman area that is scattered within about 15 cm⁻¹ of those. Their longitudinal and oblique waves scatter at other frequencies, and are left out of the lines, the total and the shares.", "Stability away from Γ wasn't calculated.", "The values leave out spin–orbit coupling.", "The remaining notes are on the crystal's structure and ground state.", "Without spin–orbit coupling, a narrow gap in r²SCAN+rVV10 of a compound of Sb, Te, Hg or Tl can be too wide as well as too narrow.", "With spin–orbit coupling a gap in r²SCAN+rVV10 is usually too narrow, so it needn't be nearer the real one than the gap without."], "caution": "Some of these results are doubtful; see the notes after them.", "structure": {"cell": {"a": 3.866, "c": 28.67}, "sites": [["As", "3a", 0, 0, 0], ["As", "3a", 0, 0, 0.214], ["Te", "3a", 0, 0, 0.3909], ["Se", "3a", 0, 0, 0.6059], ["Se", "3a", 0, 0, 0.8313]], "relaxed_in": "r²SCAN+rVV10", "starting_structure": "a calculated one from the Alexandria database"}, "values": {"lines_allowed_by_symmetry": 8, "strongest_line_cm-1": 147, "strongest_line_percent_of_area": 61, "strongest_line_efficiency_1e-9_per_cm_per_sr": 1200000, "total_efficiency_1e-9_per_cm_per_sr": 2000000, "lines": [{"frequency_cm-1": 33, "symmetry": "E", "area_percent_of_strongest": null, "kinetic_energy_and_motion": "As 71%, Se 18%; stretches As–Se"}, {"frequency_cm-1": 58, "symmetry": "E", "area_percent_of_strongest": 28, "kinetic_energy_and_motion": "As 43%, Se 39%, Te 18%"}, {"frequency_cm-1": 89, "symmetry": "A1", "area_percent_of_strongest": 16, "kinetic_energy_and_motion": "Te 37%, Se 33%, As 30%"}, {"frequency_cm-1": 141, "symmetry": "E", "area_percent_of_strongest": 5, "kinetic_energy_and_motion": "Se 62%, Te 25%"}, {"frequency_cm-1": 147, "symmetry": "E", "area_percent_of_strongest": 100, "kinetic_energy_and_motion": "Se 45%, As 38%, Te 17%"}, {"frequency_cm-1": 157, "symmetry": "A1", "area_percent_of_strongest": 4, "kinetic_energy_and_motion": "Se 92%; stretches As–Se"}, {"frequency_cm-1": 208, "symmetry": "A1", "area_percent_of_strongest": 1, "kinetic_energy_and_motion": "As 64%, Se 20%, Te 15%; stretches As–Se"}, {"frequency_cm-1": 236, "symmetry": "A1", "area_percent_of_strongest": 10, "kinetic_energy_and_motion": "As 69%, Se 19%"}], "optical_modes_by_where_symmetry_allows_them": {"Raman and infrared": "4A1 + 4E"}, "mean_electronic_permittivity": 31.42}, "ground_state": {"method": "r²SCAN+rVV10", "program": "dft", "energy_above_hull_meV_per_atom": 21, "magnetic_order": "none"}, "notes_on_the_results": {"notes": ["Its lines under 50 cm⁻¹ aren't counted among the strongest, in the shares or in the efficiencies. They lie close to the laser's own line, and their areas go nearly as the inverse square of an unsure frequency. As calculated, and in percent of the strongest line above 50 cm⁻¹, the area is 4 at 33 cm⁻¹.", "For the three strongest lines above 50 cm⁻¹, the sites with at least 15% of the kinetic energy are: Se2 (34%), As1 (30%) and Te (17%) in the E line at 147 cm⁻¹; As1 (35%), Se2 (31%) and Te (18%) in the E line at 58 cm⁻¹; Te (37%), Se2 (30%) and As2 (17%) in the A1 line at 89 cm⁻¹. An element's sites are numbered in the structure's order.", "With a least direct gap of only 0.72 eV in r²SCAN+rVV10, the Raman strengths are rough, and in our test a gap of 1.2 eV gave ZnO the wrong strongest line. They grow fast as a gap narrows, so any error in the gap shows in them, and a laser of 2.33 eV that is near the real gap, or above it, gives other strengths, by resonance."]}, "run_times": {"this_property": ["r²SCAN+rVV10 finite-difference Γ-point phonons with their ground state, 2 runs (5 atoms): 66 s (432 k-points) and 2.4 min (1,350 k-points) on 16 vCPUs (AMD EPYC).", "r²SCAN DFPT permittivity and Born charges with their ground state (5 atoms, 432 k-points, 2,000-point k-mesh for the density and further k-points of its own for the field's response): 56 s on 16 vCPUs (AMD EPYC).", "r²SCAN DFPT Raman tensors and χ⁽²⁾ with their ground state (5 atoms, 6×6×6 k-mesh, 22×22×22 k-mesh for the density and further k-points of its own for the field's response): 13 min on 16 vCPUs (AMD EPYC).", "Together these used 4.6 vCPU-hours."]}}